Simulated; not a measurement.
{"formula": "Ga2O3", "space_group": "R-3c", "property": "electronic permittivity and Born charges", "method": {"name": "HSE06 perturbation theory, with the ions held, on the structure from r²SCAN", "program": "dft", "known_error": "In our tests of HSE06 on 19 crystals without moments, the electronic permittivity was typically 2% from the measured one, and at worst 35% too low."}, "notes": ["The indices and the reflectance, at normal incidence, hold well below the gap and above the vibrations, and the polarisability is by Clausius and Mossotti's relation. A single permittivity is a mean over directions, and the single index and the reflectance follow from the mean electronic permittivity. The principal indices are listed lowest first, and the birefringence is their spread.", "Tensors have x along a and y in the plane of a and b, and a Born tensor is that of the atom at its site's listed position, with a row for each direction of the field.", "The structure's stability wasn't tested in HSE06.", "The remaining notes are on the crystal's structure and ground state.", "The measured crystal that matches it was made under high pressure, and may be only metastable at normal pressure.", "A real form can lie above another if it is made at high pressure or temperature. DFT can also misrank two forms, as r²SCAN puts rutile above anatase, and hcp Co above bcc.", "The gap in r²SCAN is typically 20 to 30% too narrow, by our tests."], "caution": "The crystal's structure or ground state is in some doubt; see the notes after the results.", "values": {"electronic_permittivity": 3.84, "refractive_index": 1.96, "principal_refractive_indices": [1.941, 1.969, 1.969], "birefringence": 0.028, "reflectance_below_the_gap": 0.105, "electronic_polarisability_Å3_per_formula_unit": 5.6, "electronic_permittivity_tensor": [[3.88, 0, 0], [0, 3.88, 0], [0, 0, 3.77]], "born_charges_e": [{"site": "Ga", "mean": 3.31, "tensor": [[3.33, 0.05, 0], [-0.05, 3.33, 0], [0, 0, 3.27]]}, {"site": "O", "mean": -2.21, "tensor": [[-2.33, 0, 0], [0, -2.11, 0.38], [0, 0.52, -2.18]]}]}, "measured": ["The measured electronic permittivity is 3.76, along c, at room temperature, by spectroscopic ellipsometry, on a film (Hilfiker et al., arXiv:2101.06595, 2021).", "The measured electronic permittivity is 3.86, in the basal plane, at room temperature, by spectroscopic ellipsometry, on a film (Hilfiker et al., arXiv:2101.06595, 2021).", "The measured refractive index is 1.938, for light polarised along c, in the long-wavelength limit, at room temperature, by spectroscopic ellipsometry, on a film (Hilfiker et al., Applied Physics Letters, 2021).", "The measured refractive index is 1.965, for light polarised in the basal plane, in the long-wavelength limit, at room temperature, by spectroscopic ellipsometry, on a film (Hilfiker et al., Applied Physics Letters, 2021).", "An index that is measured with visible or near-infrared light lies above its long-wavelength limit, and the more so the nearer the light is to the gap.", "Measured: electronic permittivity 3.69 (α, corundum).", "Measured on Ga2O3 (R-3c): refractive index 2.01 (film, 269 nm, at 633 nm, spectroscopic ellipsometry)."], "structure": {"cell": {"a": 4.984, "c": 13.443}, "sites": [["Ga", "12c", 0, 0, 0.1446], ["O", "18e", 0.3036, 0, 0.25]], "relaxed_in": "r²SCAN", "starting_structure": "a measured one from the Crystallography Open Database"}, "ground_state": {"method": "r²SCAN", "program": "dft", "energy_above_hull_meV_per_atom": 18, "magnetic_order": "none"}, "notes_on_the_results": {"notes": ["The remaining notes are on the crystal's structure and ground state.", "The crystal lies 18 meV per atom above another structure of this formula, a measured one (COD 2004987) in space group C2/m."]}, "run_times": {"this_property": ["HSE06 single point (10 atoms, 3×3×3 k-mesh): 8 s on 16 vCPUs (AMD EPYC).", "HSE06 DFPT permittivity and Born charges with their ground state (10 atoms, 3×3×3 k-mesh, 4×4×4 k-mesh for the field's response in a reduced basis, 3×3×3 k-mesh for the exact exchange in that response): 5.2 min on 16 vCPUs (AMD EPYC).", "Together these used 85 vCPU-minutes."]}}